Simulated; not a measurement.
{"formula": "Zr2O(PO4)2", "space_group": "Cmce", "property": "Bader charges", "method": {"name": "r²SCAN, with Bader's analysis of the density", "program": "our DFT code", "known_error": "In our tests on over 100 crystals, our DFT code's and VASP's mean charges of an element differed by 0.01 e in the median, and by about 0.3 e at most, in perchlorates, where our DFT code's match a calculation with all the electrons."}, "notes": ["Sites are numbered by element in the order of the structure's list, and are given only where an element's atoms differ by 0.05 e or more.", "A Bader charge is not an oxidation state: in a salt it's usually smaller, and in an alloy it also counts how the atoms share the space.", "Our own script averages the atoms' charges, and gives any maximum of the density on a bond between two like atoms of a non-metal or metalloid to those atoms.", "The remaining notes are on the crystal's structure and ground state.", "The gap in r²SCAN is typically 20 to 30% too narrow, by our tests."], "structure": {"cell": {"a": 6.665, "b": 8.704, "c": 11.923}, "sites": [["Zr", "8f", 0, 0.2057, 0.0626], ["P", "8f", 0, 0.1067, 0.3533], ["O", "4a", 0, 0, 0], ["O", "8f", 0, 0.0632, 0.6229], ["O", "8f", 0, 0.1384, 0.229], ["O", "16g", 0.1753, 0.1903, 0.415]], "relaxed_in": "r²SCAN", "starting_structure": "a measured one from the Crystallography Open Database"}, "values": {"mean_charges_e": {"Zr": 2.78, "P": 3.91, "O": -1.49}, "charges_of_unlike_sites_e": {"O1": -1.22, "O2": -1.53, "O3": -1.52, "O4": -1.51}, "mean_basin_volumes_Å3": {"Zr": 9.9, "P": 2.8, "O": 15.8}}, "ground_state": {"method": "r²SCAN", "program": "our DFT code", "energy_above_hull_meV_per_atom": 0, "magnetic_order": "none"}, "notes_on_the_results": {"notes": ["The basins leave out 3% of the cell, where the density is under 0.001 electrons per bohr³."]}, "run_times": {"this_property": ["Our DFT code, r²SCAN single point with Bader charges (26 atoms, 144 k-points): 10 s on 16 vCPUs (AMD EPYC)."]}}